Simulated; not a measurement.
{"material": "amorphous HfAl₂O₅", "defect": "O vacancy", "method": "These results are calculated by density functional theory, in the hybrid HSE06 unless a key names another functional. The film is modelled by 6 periodic cells, with no surface, which were chosen from 8 for a low energy and a wide gap. First the learned potential PET-MAD-S 1.6 quenched them from the melt at about 70 K/ps, with springs to keep hot anions from pairing. r²SCAN then aged each by keeping whichever of over 100 local disturbances lowered it, and r²SCAN+rVV10 relaxed it to zero stress. Plain r²SCAN then relaxed its atoms once more. Each site is a random O atom of a cell. The film only relaxes about the defect, and isn't melted or annealed with it. The search can move the defect by a bond or more, and to another place at each charge. Our plane-wave PAW DFT code relaxed each charge at fixed volume and spin, first in r²SCAN (500 eV) from distorted starts and from the neighbouring charges' structures, and then in HSE06 (450 eV) from the best of those, at the k-point (¼, ¼, ¼), with Γ too for the band edges. Spin–orbit coupling and zero-point motion are left out. Charged cells have Kumagai and Oba's correction, and vertical levels that of Gake et al., both in our own code, with the film's dielectric constants from perturbation theory in r²SCAN, at Γ in one to three of its cells.", "known_error": "In our tests, mostly on vacancies, H and main-group guests in oxides and nitrides, a site's thermodynamic level in HSE06 moved by 0.05 eV in VASP at the same structures (root mean square), by 0.2 in a cell four times as large, and by 0.2 with 60% more starts, which moved a mean of six sites by 0.1. Most hardly moved, and a few by 1 eV or more. Those starts moved HSE06's vertical levels by 0.4 eV, and formation energies in both HSE06 and r²SCAN by 0.2, apart from two sites in Si₃N₄. Where we compared them, HSE06's gaps of such cells lay from about 1.5 eV under measured ones (SiO₂ and AlN) to about 1 over (Nb₂O₅), so whether a level near an edge is in a real film's gap isn't settled.", "check_against_measurements": "In HSE06, eleven vertical levels in amorphous oxides were 0.9 eV from measured absorption, photoemission and detrapping energies (root mean square), which misses our bar of 0.6, though an absorption also has the attraction that these leave out. The error in a change was 1.2 eV, against 2.1 for predicting none. HSE06's thermodynamic levels in two silicate glasses failed against redox potentials in melts: under 80% of pairs were in order, and changes were worse than predicting none. A melt compensates each charge and these cells don't, and the errors follow the defect's charge, by about 1 eV for each unit.", "definitions": "A level is the Fermi level at which two relaxed charges are equal in energy, whatever barrier lies between them. A vertical level keeps the atoms of its first charge, and has no attraction between electron and hole. Each method's edges are its own highest filled and lowest empty levels of the same cell with nothing added. They can be tail states, and they and the film's own traps can lie on the miscoordinated atoms that a fast quench leaves. U is the level at which a charge gains an electron less that at which it loses one. It is given only at sites where every carrier is on or beside the defect, so its mean needn't be the difference of the mean levels. A carrier counts as spread if under about half of it lies in a sphere of 15 atoms' volume. So small a cell can't hold a shallow, hydrogen-like state. A state with no unpaired electron is spin-restricted. Each method has its own state of each charge, which is the lowest that it found, except that one with a spread carrier has to be 0.7 eV lower to count, and one with a carrier trapped elsewhere 0.5 eV. Charges that weren't tried can be lower, as the film itself can trap further carriers. A bond is any contact within 0.45 Å of the covalent radii's sum that no third atom bridges at over 80°. Formation energies have the Fermi level at the method's own valence edge, and exchange atoms with O₂ molecules. They leave out what the glass itself gained, where undoing the defect shows a gain. That as first relaxed is of the vacancy where it was made, with no search. An atom's spin or share is that in its Voronoi cell.", "charges_tried": ["+2", "+1", "0", "−1", "−2"], "site": "10 of 12", "place_angstrom": [3.49, 6.19, 6.14], "bonds_of_the_O_that_was_there_in_r2scan": "Al at 1.74, Al at 1.86, Hf at 2.09 Å", "the_host_cells_atoms_by_number_of_bonds_in_r2scan": {"Al": {"4": 11, "5": 14, "6": 3}, "Hf": {"5": 1, "6": 5, "7": 7, "8": 1}, "O": {"3": 56, "4": 14}}, "structure_before_relaxing_made_from_the_r2scan_host": {"lattice_angstrom": [[10.934, -0.14, -0.253], [-0.141, 10.723, 0.307], [-0.256, 0.307, 10.741]], "positions_angstrom": {"Al1": [0.9, 2.64, 5.91], "Al2": [6.84, 1.38, 4.79], "Al3": [3.0, 7.56, 7.32], "Al4": [10.13, 5.94, 3.9], "Al5": [8.46, 6.09, 8.1], "Al6": [3.9, 10.09, 0.85], "Al7": [1.89, 6.0, 2.63], "Al8": [7.35, 5.9, 5.12], "Al9": [3.39, 3.3, 1.44], "Al10": [8.33, 7.01, 1.86], "Al11": [2.04, 9.38, 3.43], "Al12": [5.08, 3.22, 9.23], "Al13": [4.95, 5.26, 10.71], "Al14": [5.94, 6.22, 2.27], "Al15": [8.97, 0.22, 1.01], "Al16": [9.82, 8.04, 5.86], "Al17": [10.55, 1.04, 7.69], "Al18": [1.89, 9.73, 9.58], "Al19": [10.2, 8.96, 8.16], "Al20": [4.28, 7.53, 0.59], "Al21": [4.8, 0.83, 2.6], "Al22": [3.01, 4.69, 5.43], "Al23": [5.06, 3.91, 3.64], "Al24": [5.84, 6.25, 7.98], "Al25": [6.7, 0.94, -0.03], "Al26": [0.56, 5.75, 6.93], "Al27": [4.24, 2.04, 6.36], "Al28": [8.37, 3.32, 3.87], "Hf29": [4.0, 7.22, 4.4], "Hf30": [5.2, 9.39, 6.72], "Hf31": [0.33, 3.38, 2.32], "Hf32": [2.12, 2.41, 9.11], "Hf33": [7.44, 0.82, 7.65], "Hf34": [1.56, 6.05, 10.22], "Hf35": [10.25, 0.5, 3.95], "Hf36": [8.27, 3.82, 0.59], "Hf37": [10.69, 8.16, 0.79], "Hf38": [6.69, 8.68, 10.14], "Hf39": [0.94, 0.61, 0.81], "Hf40": [10.09, 3.58, 8.93], "Hf41": [7.44, 9.19, 4.22], "Hf42": [1.86, 10.45, 6.56], "O43": [3.47, 10.21, 2.67], "O44": [1.66, 6.58, 8.1], "O45": [9.22, 10.41, 8.23], "O46": [0.13, 1.85, 9.86], "O47": [1.21, 11.11, 8.51], "O48": [4.93, 4.64, 1.82], "O49": [6.63, 3.05, 3.89], "O50": [6.11, 0.31, 3.58], "O51": [8.25, 7.4, 5.01], "O52": [1.39, 4.44, 6.02], "O53": [7.1, 5.65, 6.84], "O54": [1.16, 10.37, 4.58], "O55": [1.91, 2.19, 1.54], "O56": [6.97, 10.4, 6.09], "O57": [7.01, 7.81, 2.64], "O58": [2.44, 1.8, 5.98], "O59": [3.19, 5.27, 3.77], "O60": [5.22, 0.73, 0.87], "O61": [6.11, 3.84, 10.69], "O62": [9.22, 3.45, 2.39], "O63": [10.06, 10.07, 0.39], "O64": [6.19, 1.78, 9.06], "O65": [8.75, 7.68, 0.3], "O66": [9.27, 7.61, 7.56], "O67": [0.29, 8.8, 9.83], "O68": [1.02, 6.71, 1.07], "O69": [3.43, 6.35, 10.47], "O70": [-0.01, 1.0, 6.14], "O71": [8.74, 4.92, 4.53], "O72": [2.76, 9.15, 8.17], "O73": [6.19, 1.91, 6.39], "O74": [0.29, 9.06, 6.97], "O75": [4.41, 7.23, 2.35], "O76": [7.53, 10.19, 0.2], "O77": [0.53, 2.8, 7.7], "O78": [6.3, 9.81, 8.47], "O79": [2.5, 0.6, 10.35], "O80": [4.18, 0.24, 6.24], "O81": [8.42, 4.79, 9.39], "O82": [5.21, 9.02, 0.2], "O83": [3.61, 3.36, 10.44], "O84": [7.11, 7.07, 8.9], "O85": [5.04, 4.98, 8.83], "O86": [10.49, 1.15, 1.88], "O87": [10.36, 3.62, 0.23], "O88": [-0.1, 6.77, 5.61], "O89": [3.15, 8.67, 5.77], "O90": [0.32, 2.59, 4.22], "O91": [8.98, 2.14, 7.96], "O92": [8.61, 1.71, 4.59], "O93": [10.08, 5.15, 7.61], "O94": [7.62, 5.42, 1.79], "O95": [0.99, 9.52, 2.05], "O96": [8.11, 1.76, 0.65], "O97": [5.64, 8.34, 5.02], "O98": [4.2, 2.47, 2.83], "O99": [4.32, 3.54, 5.32], "O100": [2.15, 4.62, 1.44], "O101": [9.31, 9.54, 5.07], "O102": [4.77, 7.62, 7.74], "O103": [9.88, 7.18, 2.62], "O104": [5.92, 6.62, 0.36], "O105": [5.86, 5.68, 4.08], "O106": [2.15, 7.62, 3.52], "O107": [1.23, 4.25, 9.55], "O108": [3.85, 2.57, 8.04], "O109": [8.52, 10.3, 2.91], "O110": [0.46, 5.19, 3.32], "O111": [2.63, 8.92, 11.02]}}, "gap_in_hse06_ev": 5.54, "gap_in_r2scan_ev": 4.41, "levels": [{"charges": "+2/+1", "above_valence_edge_in_hse06_ev": 3.77, "below_conduction_edge_in_hse06_ev": 1.77, "above_valence_edge_in_r2scan_ev": 2.9}, {"charges": "+1/0", "above_valence_edge_in_hse06_ev": 3.68, "below_conduction_edge_in_hse06_ev": 1.85, "above_valence_edge_in_r2scan_ev": 2.84}, {"charges": "0/−1", "above_valence_edge_in_hse06_ev": 5.27, "below_conduction_edge_in_hse06_ev": 0.27, "above_valence_edge_in_r2scan_ev": 4.4}, {"charges": "−1/−2", "above_valence_edge_in_hse06_ev": 4.89, "below_conduction_edge_in_hse06_ev": 0.65, "above_valence_edge_in_r2scan_ev": 4.05, "notes_on_hse06": ["Here a carrier lies mainly on the film's atoms beyond the defect's first neighbours at charge −2, in a trap that the film has anyway or that the defect made, or the defect has moved."]}, {"charges": "+2/0", "above_valence_edge_in_hse06_ev": 3.73, "below_conduction_edge_in_hse06_ev": 1.81, "above_valence_edge_in_r2scan_ev": 2.87}, {"charges": "0/−2", "above_valence_edge_in_hse06_ev": 5.08, "below_conduction_edge_in_hse06_ev": 0.46, "above_valence_edge_in_r2scan_ev": 4.23, "notes_on_hse06": ["Here a carrier lies mainly on the film's atoms beyond the defect's first neighbours at charge −2, in a trap that the film has anyway or that the defect made, or the defect has moved."]}], "vertical_levels": [{"from_charge": "+2", "to_charge": "+1", "above_valence_edge_in_hse06_ev": 5.14, "below_conduction_edge_in_hse06_ev": 0.39}, {"from_charge": "+1", "to_charge": "+2", "above_valence_edge_in_hse06_ev": 2.24, "below_conduction_edge_in_hse06_ev": 3.29}, {"from_charge": "+1", "to_charge": "0", "above_valence_edge_in_hse06_ev": 5.04, "below_conduction_edge_in_hse06_ev": 0.5}, {"from_charge": "0", "to_charge": "+1", "above_valence_edge_in_hse06_ev": 1.78, "below_conduction_edge_in_hse06_ev": 3.76}, {"from_charge": "−1", "to_charge": "0", "above_valence_edge_in_hse06_ev": 3.88, "below_conduction_edge_in_hse06_ev": 1.65}], "u_by_charge_in_hse06_ev": {"+1": -0.09, "0": 1.59}, "neutral_formation_energy_as_first_relaxed_in_hse06_ev": 6.1, "neutral_formation_energy_as_first_relaxed_in_r2scan_ev": 6.35, "states_in_hse06": [{"charge": "+2", "unpaired_electrons": 0, "lowest_of_the_charges_tried_at_fermi_levels": "below 3.73 eV", "formation_energy_in_hse06_ev": -1.35, "formation_energy_in_r2scan_ev": 0.6, "correction_included_in_hse06_ev": 0.37, "O_atoms_that_moved_over_1.2_angstrom_and_may_have_moved_the_defect": 1, "unpaired_electrons_tried_in_either_method": [0], "starts": {"HSE06": 1, "r²SCAN": 9}, "largest_force_ev_per_angstrom": 0.04, "relaxed_positions_of_atoms_that_moved_over_0.15_angstrom": {"Al3": [3.05, 7.33, 7.61], "Hf29": [4.17, 7.11, 4.22], "Hf34": [1.53, 5.96, 10.34], "Hf42": [1.72, 10.55, 6.53], "O72": [2.72, 9.06, 7.93], "O80": [4.05, 0.1, 6.1], "O89": [3.3, 6.46, 6.05], "O97": [5.37, 8.47, 5.07], "O106": [2.29, 7.68, 3.63], "O111": [2.7, 8.92, 10.84]}}, {"charge": "+1", "unpaired_electrons": 1, "carriers": "on or beside the defect", "formation_energy_in_hse06_ev": 2.42, "formation_energy_in_r2scan_ev": 3.5, "correction_included_in_hse06_ev": 0.08, "O_atoms_that_moved_over_1.2_angstrom_and_may_have_moved_the_defect": 1, "atoms_with_most_spin": [{"atom": "Hf29", "spin": 0.21, "from_where_the_vacancy_was_made_angstrom": 2.2, "bonds": "O at 2.03, O at 2.05, O at 2.07, O at 2.10, O at 2.18, O at 2.34 Å"}], "unpaired_electrons_tried_in_either_method": [1], "starts": {"HSE06": 1, "r²SCAN": 23}, "largest_force_ev_per_angstrom": 0.022, "relaxed_positions_of_atoms_that_moved_over_0.15_angstrom": {"Al3": [3.02, 7.4, 7.53], "O72": [2.74, 9.09, 8.02], "O89": [3.31, 6.38, 6.07]}}, {"charge": "0", "unpaired_electrons": 0, "carriers": "on or beside the defect", "lowest_of_the_charges_tried_at_fermi_levels": "above 3.73 eV and below 5.08 eV", "formation_energy_in_hse06_ev": 6.1, "formation_energy_in_r2scan_ev": 6.35, "unpaired_electrons_tried_in_either_method": [0, 2], "starts": {"HSE06": 1, "r²SCAN": 34}, "largest_force_ev_per_angstrom": 0.043, "relaxed_positions_of_atoms_that_moved_over_0.15_angstrom": {"Al22": [3.09, 4.9, 5.56], "O102": [4.73, 7.5, 7.59]}}, {"charge": "−1", "unpaired_electrons": 1, "carriers": "on or beside the defect", "formation_energy_in_hse06_ev": 11.37, "formation_energy_in_r2scan_ev": 10.75, "correction_included_in_hse06_ev": 0.19, "O_atoms_that_moved_over_1.2_angstrom_and_may_have_moved_the_defect": 1, "atoms_with_most_spin": [{"atom": "Hf29", "spin": 0.35, "from_where_the_vacancy_was_made_angstrom": 2.1, "bonds": "O at 2.09, O at 2.10, O at 2.11, O at 2.13, O at 2.32, O at 2.65 Å"}, {"atom": "Al11", "spin": 0.24, "from_where_the_vacancy_was_made_angstrom": 4.3, "bonds": "O at 1.79, O at 1.80, O at 1.82, O at 1.88 Å"}], "other_minima": [{"uncorrected_energy_over_this_in_hse06_ev": -0.45, "unpaired_electrons": 1, "carriers": "some trapped elsewhere in the film"}], "unpaired_electrons_tried_in_either_method": [1], "starts": {"HSE06": 2, "r²SCAN": 23}, "largest_force_ev_per_angstrom": 0.051, "relaxed_positions_of_atoms_that_moved_over_0.15_angstrom": {"Hf29": [3.9, 7.36, 4.41], "O43": [3.38, 10.38, 2.51], "O89": [3.4, 6.25, 6.13], "O106": [2.01, 7.53, 3.53]}}, {"charge": "−2", "unpaired_electrons": 0, "carriers": "some trapped elsewhere in the film", "lowest_of_the_charges_tried_at_fermi_levels": "above 5.08 eV", "formation_energy_in_hse06_ev": 16.26, "formation_energy_in_r2scan_ev": 14.8, "correction_included_in_hse06_ev": 0.69, "trapped_pairs": [{"what": "a pair of electrons", "mainly_on": [{"atom": "Hf34", "share": 0.28, "from_where_the_vacancy_was_made_angstrom": 4.7, "bonds": "O at 1.98, O at 1.99, O at 2.05, O at 2.32, O at 2.34 Å"}, {"atom": "Hf37", "share": 0.23, "from_where_the_vacancy_was_made_angstrom": 6.7, "bonds": "O at 2.03, O at 2.09, O at 2.11, O at 2.12, O at 2.16, O at 2.33 Å"}]}], "other_minima": [{"uncorrected_energy_over_this_in_hse06_ev": 0.69, "unpaired_electrons": 0, "carriers": "on or beside the defect"}], "unpaired_electrons_tried_in_either_method": [0], "starts": {"HSE06": 4, "r²SCAN": 34}, "largest_force_ev_per_angstrom": 0.03, "relaxed_positions_of_atoms_that_moved_over_0.15_angstrom": {"Al18": [2.0, 9.87, 9.52], "Al22": [3.14, 4.91, 5.6], "Hf34": [1.4, 6.03, 10.31], "Hf37": [10.74, 7.95, 0.59], "Hf39": [0.85, 0.46, 0.7], "O47": [1.39, 11.24, 8.4], "O55": [1.87, 2.1, 1.43], "O63": [9.97, 9.97, 0.51], "O67": [0.35, 9.33, 9.87], "O68": [1.3, 6.79, 1.28], "O95": [1.06, 9.42, 1.91], "O102": [4.76, 7.5, 7.64]}}]}